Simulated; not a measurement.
{"formula": "RbNa3Ag2Sb2", "space_group": "Pm", "property": "effective masses", "method": {"name": "r²SCAN+rVV10 without spin–orbit coupling or phonons, as the bare bands' conductivity masses, averaged over each edge's carriers at 300 K", "program": "The DFT code and BoltzTraP2 26.3.1", "known_error": "In our tests against HSE06 with spin–orbit coupling, r²SCAN's mean masses were 8% off for the electrons of 12 semiconductors and 13% off for the holes of nine, which were mostly too light."}, "notes": ["A carrier's mass is the harmonic mean over directions.", "The distance to the next band is the least at one k-point, among the states within 0.1 eV of the edge.", "Spin–orbit coupling on its heavy atoms can change the masses markedly.", "Coordinates of k are in the reciprocal axes of the conventional cell.", "The remaining notes are on the crystal's structure and ground state.", "Without spin–orbit coupling, a narrow gap in r²SCAN+rVV10 of a compound of Sb, Te, Hg or Tl can be too wide as well as too narrow."], "values": {"electron_mass_mₑ": 0.27, "electron_masses_by_direction_mₑ": {"along b": 0.17, "at 8° from the normal to the ab plane": 0.31, "at 8° from a": 0.48}, "electron_density_of_states_mass_mₑ": 0.28, "effective_density_of_conduction_states_at_300_K_per_cm3": 3.7e+18, "conduction_bottom_at": "Γ", "distance_to_the_next_conduction_band_eV": 0.61, "hole_mass_mₑ": 0.65, "hole_masses_by_direction_mₑ": {"along b": 0.28, "at 12° from the normal to the ab plane": 1.5, "at 12° from a": 2.5}, "hole_density_of_states_mass_mₑ": 1.1, "effective_density_of_valence_states_at_300_K_per_cm3": 3e+19, "valence_top_at": "zone-boundary point k = (0, 0, 0.5)", "distance_to_the_next_valence_band_eV": 0.07}, "structure": {"cell": {"a": 5.911, "b": 5.776, "c": 6.896, "beta": 101.52}, "sites": [["Rb", "1a", 0, 0, 0], ["Na", "1a", 0.3812, 0, 0.6644], ["Na", "1b", 0.1094, 0.5, 0.3595], ["Na", "1b", 0.7534, 0.5, 0.676], ["Ag", "2c", 0.5636, 0.2531, 0.19], ["Sb", "1a", 0.8316, 0, 0.4757], ["Sb", "1b", 0.3186, 0.5, 0.8865]], "relaxed_in": "r²SCAN+rVV10", "starting_structure": "a calculated one from the Open Quantum Materials Database"}, "ground_state": {"method": "r²SCAN+rVV10", "program": "dft", "energy_above_hull_meV_per_atom": 40, "magnetic_order": "none"}, "run_times": {"this_property": ["r²SCAN+rVV10 single point with band energies, 6 runs (8 atoms, 120 k-points): from 8 s (bands at 66 k-points) to 31 s (bands at 320 k-points) on 16 vCPUs (Intel Xeon), summing to 2.0 min.", "BoltzTraP2, band interpolation and Boltzmann transport (8 atoms, 4 bands, 698 irreducible k-points): 25 s on 4 vCPUs (Intel Xeon).", "Together these used 34 vCPU-minutes."]}}